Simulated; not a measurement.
{"material": "amorphous SiO₂/largely crystalline HfO₂ with an oxide layer of V, at 3.6×10¹⁴ cations/cm²", "family": "thinner and thicker dipole layers between amorphous silica and largely crystalline hafnia", "design": {"dopant": "V", "codopant": null, "share": 50, "cations": 4}, "added_cations_1e14_per_cm2": {"V": 3.63}, "method": "Learned potentials made this structure. NEP89 quenched the two films, and PET-MAD relaxed them, and then, with every mass set to 25 u, melted the middle of the stack at 5000 K, held it at 3200 K for 4.5 ps, cooled it to 1400 K in 9 ps and then to 100 K, and relaxed it. r²SCAN at 500 eV (PAW, Γ point, dipole correction) then relaxed it for up to 12 steps, towards 0.12 eV/Å. Atoms tagged 0 stayed where the potentials put them, and those tagged 2 moved as one body. The undoped stacks' and crystalline oxides' values were calculated beforehand in the DFT code, with the same PAW files. A threshold shift is the vacuum step of a blank, which is the same stack with a layer of HfO₂, less this stack's. The blank's layer has as many cations as this one. What HSE06 adds to the blank is taken from a blank with eight. No cell was tested for whether bonds still join the silica to the hafnia.", "check_against_measurements": "At this dose the method failed its check. With La, Al and Y, mean shifts from the blank were 0.165 V off, where predicting no shift gives 0.166, though the three came out in the measured order. From the stack with no layer, which wasn't the check's zero, they were 0.05 V off. The measured values were interpolated or scaled from other doses, and the other elements and quantities are unchecked at this one. No measured shift was compared for V.", "limits": "There is no silicon channel, gate metal or fixed charge, and the layer was put at the interface by hand. The potentials have no explicit long-range electrostatics. PET-MAD's energies favour large dipoles more than r²SCAN's do, so it probably exaggerates differences between layers. The slab's free faces can set its gap. The melt's height is fixed by an assumed volume for each oxide, which the added thickness mostly repeats.", "note": "This is one small glass. Its step scatters from glass to glass by 0.6 to 1.2 V, depending on the layer, so only the mean of many is a prediction. A state's shares are as the DFT code divides it among the atoms, and another division would give other shares.", "zero_of_the_shifts": "The blank only adds HfO₂ to HfO₂, which should shift nothing, yet its vacuum step lies 0.21 ± 0.05 V from that of the stack with no layer, for an unknown cause. So the zero of these shifts is unsure by about that much, and those from the blank were mostly more negative than the measured ones. This layer's mean shift is negative from the blank and positive from the stack with no layer, so the calculation doesn't show which way it moves a threshold.", "threshold_shift_of_all_cells_V": {"mean": -0.183, "standard_error": 0.064, "cells": 127, "mean_from_the_stack_with_no_layer": 0.032}, "r2SCAN": {"vacuum_step_hafnia_less_silica_eV": -0.582, "slab_gap_eV": 1.855, "highest_filled_state_shares": {"Si": 0.0, "O": 0.95, "Hf": 0.05, "V": 0.0}, "lowest_empty_state_shares": {"Si": 0.02, "O": 0.24, "Hf": 0.0, "V": 0.74}, "threshold_shift_V": -0.963, "largest_force_left_eV_per_angstrom": 0.071, "dopants": {"V": {"effective_coordination_number": 3.63, "oxygen_bond_angstrom": 1.701, "share_of_its_oxygens_on_Si": 0.53, "share_of_its_oxygens_on_Hf": 0.33}}, "Si_O_Si_bridges": 41, "oxygens_on_one_Si": 14, "O_O_bonds": 0}, "structure_from_the_learned_potentials": {"cell_angstrom": [10.5, 10.5, 28.0], "elements": "Si O Si Si Si O O O O Si O O Si O O O O O Si O O Si O O Si Si O Si O Si O O O O Si O O Si O Si O O O Si Si O Si Si Si O Si O O O Si O O O O O O O O Si O O O O O Si O O O Hf Hf Hf Hf Hf Hf O Hf O Hf O O O O O Hf Hf O O O O Hf O O O Hf O O O O O Hf O O O O Hf Hf Hf Hf O O O O O O O O Hf O Hf O O O Hf O O O O Hf O O O O Hf O Hf O O Hf O O O V O O V O O O O V V O O", "tags": "11110110001110111110001100100110001001000111100100111100011001000011011112122121111121212221122221111212121121221211221111211221112211222222122211111111111111", "positions_angstrom": [[0.379, 7.74, 11.369], [9.496, 0.804, 14.162], [6.908, 8.512, 11.9], [2.631, 7.872, 9.295], [8.864, 7.868, 6.289], [2.234, 0.589, 12.429], [0.024, 6.714, 12.621], [5.533, 2.681, 6.627], [7.373, 4.471, 5.987], [2.384, 2.802, 8.842], [5.606, 7.898, 12.614], [9.234, 3.892, 10.259], [4.784, 4.754, 11.684], [10.433, 10.126, 8.517], [0.594, 9.116, 12.252], [9.149, 1.378, 9.759], [9.706, 7.768, 10.214], [3.2, 1.61, 9.585], [8.284, 7.474, 9.414], [9.747, 3.645, 5.338], [7.304, 3.575, 8.431], [9.928, 2.061, 5.718], [6.223, 4.703, 12.53], [3.922, 6.093, 11.984], [4.35, 5.27, 8.746], [6.373, 3.944, 7.137], [1.807, 7.449, 10.642], [0.784, 9.171, 7.505], [3.167, 4.187, 8.627], [3.011, 6.158, 15.657], [1.034, 2.518, 14.298], [6.188, 0.344, 5.608], [8.029, 0.079, 7.453], [1.421, 7.861, 8.191], [10.104, 2.538, 10.422], [2.064, 2.247, 7.379], [4.922, 0.519, 7.96], [5.865, 0.756, 11.99], [10.311, 8.581, 6.368], [8.949, 4.845, 6.119], [3.718, 6.763, 8.826], [4.07, 6.584, 14.484], [8.168, 7.907, 12.734], [8.502, 4.529, 8.982], [4.138, 0.311, 9.366], [1.906, 10.106, 6.822], [2.13, 1.106, 6.246], [10.101, 2.217, 13.568], [5.07, 1.144, 6.46], [5.334, 5.141, 7.478], [1.94, 9.649, 13.018], [3.352, 9.351, 9.434], [5.226, 0.441, 10.542], [7.917, 5.916, 9.532], [7.746, 10.481, 5.847], [3.649, 1.097, 5.662], [9.071, 6.394, 5.614], [5.145, 4.855, 10.108], [3.856, 3.498, 12.088], [9.815, 1.931, 7.347], [0.899, 1.515, 5.247], [4.77, 0.939, 13.129], [9.45, 4.824, 7.676], [9.256, 0.728, 8.286], [8.181, 7.773, 7.774], [7.981, 8.925, 5.408], [2.325, 4.749, 15.626], [6.965, 10.091, 12.121], [8.751, 1.072, 5.13], [4.161, 7.3, 13.02], [7.132, 8.216, 10.309], [1.011, 2.888, 9.701], [8.816, 3.274, 13.731], [7.063, 9.172, 22.44], [3.666, 0.324, 18.687], [8.813, 6.588, 21.342], [5.311, 1.336, 21.339], [3.443, 5.157, 18.79], [5.311, 6.586, 21.343], [3.324, 1.864, 17.427], [7.002, 4.794, 18.632], [5.681, 0.684, 16.936], [9.037, 2.484, 17.465], [1.915, 7.404, 15.719], [1.81, 10.467, 22.81], [8.678, 5.98, 14.533], [0.066, 5.179, 20.862], [7.151, 3.173, 17.203], [0.062, 9.175, 22.441], [1.811, 6.586, 21.346], [0.059, 10.429, 20.857], [8.815, 1.068, 19.097], [1.802, 6.296, 19.251], [3.56, 10.424, 20.855], [0.062, 3.923, 22.443], [7.063, 2.449, 21.051], [1.81, 2.773, 22.867], [5.034, 3.969, 18.165], [5.158, 2.518, 16.619], [9.781, 8.926, 18.242], [8.301, 0.564, 16.714], [8.813, 8.024, 22.868], [7.136, 9.964, 14.666], [5.311, 10.465, 22.812], [5.443, 7.641, 17.608], [0.063, 7.705, 21.051], [8.893, 3.879, 18.921], [6.236, 2.966, 14.662], [8.81, 10.465, 22.816], [6.85, 0.023, 18.426], [8.813, 1.337, 21.341], [3.562, 9.172, 22.44], [8.836, 7.421, 17.442], [1.812, 8.026, 22.87], [5.036, 9.225, 18.746], [10.394, 6.335, 17.108], [7.064, 10.422, 20.856], [3.561, 7.699, 21.054], [5.298, 6.372, 19.209], [2.076, 9.617, 17.604], [5.373, 1.259, 19.296], [3.164, 2.114, 13.308], [0.061, 2.457, 21.048], [0.179, 0.062, 18.675], [10.354, 2.182, 11.968], [7.063, 7.699, 21.052], [8.809, 5.215, 22.813], [1.743, 2.908, 16.417], [6.995, 6.22, 17.219], [8.756, 6.384, 19.18], [5.312, 2.773, 22.865], [3.558, 5.172, 20.86], [0.147, 5.098, 18.575], [7.153, 8.756, 17.468], [7.059, 5.173, 20.857], [3.561, 2.45, 21.052], [5.31, 5.214, 22.815], [3.56, 3.921, 22.443], [8.813, 2.774, 22.869], [1.809, 1.338, 21.338], [1.863, 0.957, 19.352], [5.312, 8.024, 22.866], [7.062, 3.921, 22.441], [1.812, 5.216, 22.822], [6.816, 2.123, 12.114], [1.837, 9.893, 14.673], [2.493, 9.0, 16.054], [3.857, 6.313, 17.065], [0.359, 1.364, 17.148], [8.581, 10.204, 15.22], [10.373, 3.779, 16.805], [1.935, 3.943, 18.259], [4.14, 8.828, 16.16], [3.613, 2.551, 15.17], [7.078, 3.343, 13.315], [9.298, 7.253, 13.853], [9.331, 8.478, 15.267], [3.09, 8.499, 12.908]]}, "structure_after_r2SCAN": {"cell_angstrom": [10.5, 10.5, 28.0], "elements": "Si O Si Si Si O O O O Si O O Si O O O O O Si O O Si O O Si Si O Si O Si O O O O Si O O Si O Si O O O Si Si O Si Si Si O Si O O O Si O O O O O O O O Si O O O O O Si O O O Hf Hf Hf Hf Hf Hf O Hf O Hf O O O O O Hf Hf O O O O Hf O O O Hf O O O O O Hf O O O O Hf Hf Hf Hf O O O O O O O O Hf O Hf O O O Hf O O O O Hf O O O O Hf O Hf O O Hf O O O V O O V O O O O V V O O", "tags": "11110110001110111110001100100110001001000111100100111100011001000011011112122121111121212221122221111212121121221211221111211221112211222222122211111111111111", "positions_angstrom": [[0.385, 7.778, 11.315], [9.54, 0.852, 14.022], [6.954, 8.625, 11.809], [2.637, 7.872, 9.284], [8.864, 7.868, 6.289], [2.304, 0.654, 12.201], [0.036, 6.753, 12.558], [5.533, 2.681, 6.627], [7.373, 4.471, 5.987], [2.384, 2.802, 8.842], [5.611, 8.089, 12.496], [9.226, 3.912, 10.252], [4.841, 4.834, 11.623], [10.433, 10.126, 8.517], [0.598, 9.184, 12.139], [9.129, 1.394, 9.741], [9.712, 7.782, 10.167], [3.196, 1.612, 9.583], [8.286, 7.485, 9.396], [9.747, 3.645, 5.338], [7.304, 3.575, 8.431], [9.928, 2.061, 5.718], [6.273, 4.812, 12.466], [4.006, 6.206, 11.824], [4.35, 5.27, 8.746], [6.373, 3.944, 7.137], [1.808, 7.436, 10.615], [0.784, 9.171, 7.505], [3.167, 4.187, 8.627], [3.048, 6.282, 15.457], [1.093, 2.582, 14.146], [6.188, 0.344, 5.608], [8.029, 0.079, 7.453], [1.421, 7.861, 8.191], [10.099, 2.558, 10.366], [2.064, 2.247, 7.379], [4.922, 0.519, 7.96], [5.929, 0.824, 11.916], [10.311, 8.581, 6.368], [8.949, 4.845, 6.119], [3.718, 6.763, 8.826], [4.139, 6.68, 14.305], [8.177, 7.95, 12.633], [8.49, 4.547, 8.978], [4.134, 0.312, 9.361], [1.906, 10.106, 6.822], [2.13, 1.106, 6.246], [10.148, 2.264, 13.46], [5.07, 1.144, 6.46], [5.334, 5.141, 7.478], [1.968, 9.747, 12.843], [3.347, 9.356, 9.426], [5.249, 0.436, 10.506], [7.907, 5.932, 9.536], [7.746, 10.481, 5.847], [3.649, 1.097, 5.662], [9.071, 6.394, 5.614], [5.21, 4.852, 10.052], [3.896, 3.594, 12.017], [9.815, 1.931, 7.347], [0.899, 1.515, 5.247], [4.833, 1.013, 13.052], [9.45, 4.824, 7.676], [9.256, 0.728, 8.286], [8.181, 7.773, 7.774], [7.981, 8.925, 5.408], [2.355, 4.88, 15.413], [7.085, 10.206, 12.011], [8.751, 1.072, 5.13], [4.196, 7.419, 12.862], [7.137, 8.284, 10.228], [0.996, 2.93, 9.65], [8.885, 3.34, 13.606], [7.124, 9.332, 22.193], [3.71, 0.437, 18.479], [8.874, 6.747, 21.094], [5.372, 1.496, 21.092], [3.501, 5.306, 18.565], [5.372, 6.745, 21.095], [3.388, 1.985, 17.235], [7.047, 4.953, 18.404], [5.773, 0.814, 16.694], [9.08, 2.658, 17.249], [1.973, 7.547, 15.481], [1.871, 10.626, 22.562], [8.64, 6.005, 14.416], [0.127, 5.339, 20.615], [7.201, 3.34, 16.978], [0.123, 9.334, 22.194], [1.872, 6.746, 21.098], [0.119, 10.588, 20.61], [8.872, 1.222, 18.867], [1.861, 6.456, 18.996], [3.621, 10.583, 20.608], [0.123, 4.082, 22.196], [7.124, 2.609, 20.804], [1.87, 2.932, 22.619], [5.091, 4.113, 17.974], [5.214, 2.633, 16.452], [9.835, 9.078, 17.986], [8.356, 0.712, 16.517], [8.874, 8.183, 22.621], [7.141, 10.09, 14.523], [5.372, 10.624, 22.564], [5.502, 7.788, 17.36], [0.124, 7.864, 20.804], [8.946, 4.033, 18.7], [6.314, 3.011, 14.494], [8.871, 10.625, 22.568], [6.909, 0.158, 18.211], [8.874, 1.496, 21.093], [3.623, 9.332, 22.192], [8.88, 7.56, 17.218], [1.872, 8.186, 22.622], [5.101, 9.359, 18.505], [10.435, 6.478, 16.858], [7.125, 10.582, 20.608], [3.622, 7.858, 20.806], [5.364, 6.529, 18.964], [2.146, 9.727, 17.393], [5.424, 1.404, 19.037], [3.202, 2.171, 13.173], [0.122, 2.616, 20.801], [0.219, 0.211, 18.449], [10.405, 2.17, 11.877], [7.124, 7.859, 20.805], [8.87, 5.374, 22.565], [1.799, 3.028, 16.246], [7.041, 6.36, 16.976], [8.814, 6.536, 18.944], [5.373, 2.932, 22.618], [3.619, 5.331, 20.612], [0.206, 5.258, 18.336], [7.212, 8.903, 17.225], [7.12, 5.333, 20.61], [3.622, 2.609, 20.804], [5.371, 5.373, 22.568], [3.621, 4.08, 22.195], [8.874, 2.933, 22.621], [1.87, 1.498, 21.09], [1.913, 1.1, 19.106], [5.373, 8.183, 22.618], [7.123, 4.08, 22.193], [1.872, 5.375, 22.575], [6.844, 2.226, 11.966], [1.9, 10.066, 14.482], [2.556, 9.136, 15.837], [3.9, 6.453, 16.851], [0.406, 1.513, 16.924], [8.593, 10.289, 15.075], [10.436, 3.93, 16.595], [1.998, 4.084, 18.053], [4.202, 8.964, 15.904], [3.674, 2.689, 14.992], [7.15, 3.429, 13.171], [9.291, 7.278, 13.76], [9.315, 8.539, 15.101], [3.086, 8.572, 12.745]]}, "run_times": ["melt and quench of 2 cells with the learned potential PET-MAD, 64 runs (158 atoms): 4,164 to 5,514 s each on 4 vCPUs (AMD EPYC).", "r²SCAN relaxation, 128 runs (158 atoms): 107 to 878 s each on 16 vCPUs (AMD EPYC, Intel Xeon).", "HSE06 single point, 4 runs (158 atoms): 490 to 1,251 s each on 16 vCPUs (AMD EPYC, Intel Xeon)."]}